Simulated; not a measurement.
{"formula": "La3RhAl3Si2", "space_group": "P-62m", "property": "electric field gradients and quadrupole couplings", "method": {"name": "r²SCAN", "program": "dft", "known_error": "In our tests on 74 crystals, 83 quadrupole couplings of various elements lay typically 10% from the measured ones, and within 25% four times in five, though small ones can be far off."}, "notes": ["The gradients are for atoms at rest. Vzz is the tensor's principal value of largest size. A coupling is the size of eQVzz/h, for the isotope's tabulated quadrupole moment Q (Stone, IAEA, INDC(NDS)-0833, 2021)."], "caution": "Some of these results are doubtful; see the notes after them.", "structure": {"cell": {"a": 7.217, "c": 4.415}, "sites": [["La", "3f", 0.412, 0, 0], ["Rh", "1a", 0, 0, 0], ["Al", "3g", 0.7772, 0, 0.5], ["Si", "2d", "1/3", "2/3", 0.5]], "relaxed_in": "r²SCAN", "starting_structure": "a calculated one from the Alexandria database"}, "values": {"sites": {"La": {"Vzz_1e21_V_per_m2": -3.86, "asymmetry": 0.59, "isotope": "139La", "quadrupole_coupling_size_MHz": 19.2, "highest_NQR_line_MHz": 3.96}, "Rh": {"Vzz_1e21_V_per_m2": 2.4, "asymmetry": 0.0}, "Al": {"Vzz_1e21_V_per_m2": -2.68, "asymmetry": 0.17, "Vzz_axis": "along c", "isotope": "27Al", "quadrupole_coupling_size_MHz": 9.48, "highest_NQR_line_MHz": 2.83}, "Si": {"Vzz_1e21_V_per_m2": -5.07, "asymmetry": 0.0}}}, "ground_state": {"method": "r²SCAN", "program": "dft", "energy_above_hull_meV_per_atom": 51, "magnetic_order": "none"}, "notes_on_the_results": {"notes": ["By Löwdin's projections, Al's p orbital along the axis of Vzz holds 0.85 electrons, and the two across it 0.65 each on average. These counts move charge from anions to cations, so they compare only between sites with like neighbours, and to about 0.03 electron. In our tests an imbalance of under 0.2 electron followed the gradient poorly.", "At La, Rh and Si, a coarser mesh of k-points may change the gradient by up to a quarter, or by 0.04 × 10²¹ V/m² where it is small."]}, "run_times": {"this_property": ["r²SCAN single point with electric field gradients (9 atoms, 2,736 k-points): 16 s on 16 vCPUs (AMD EPYC).", "r²SCAN single point with electric field gradients (9 atoms, 1,215 k-points): 25 s on 4 vCPUs (AMD EPYC).", "r²SCAN single point (9 atoms, 539 k-points): 22 s on 4 vCPUs (AMD EPYC).", "Together these used 7.4 vCPU-minutes."]}}